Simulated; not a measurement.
{"formula": "Ni3TeSe", "space_group": "P2_1/m", "property": "band gap", "method": {"name": "HSE06, without phonons or spin–orbit coupling", "program": "dft", "known_error": "In our tests HSE06 left no gap in two magnets that are measured to have one of about 1 eV or more."}, "notes": ["The calculation keeps the crystal's symmetry, so it could miss a gap that needs orbitals or charges to order, or atoms to pair.", "The remaining notes are on the crystal's structure and ground state.", "r²SCAN can give a metal moments that are too large, or that the real one lacks, and can choose the wrong order."], "structure": {"cell": {"a": 5.923, "b": 3.663, "c": 7.354, "beta": 90.49}, "sites": [["Ni", "2e", 0.0147, 0.25, 0.3797], ["Ni", "2e", 0.3134, 0.25, 0.6343], ["Ni", "2e", 0.9839, 0.25, 0.8657], ["Te", "2e", 0.7109, 0.25, 0.1207], ["Se", "2e", 0.7203, 0.25, 0.6157]], "relaxed_in": "r²SCAN", "starting_structure": "a calculated one, made by putting other elements into a structure from the Materials Project or the Crystallography Open Database and relaxing it with the learned potential PET-OMat"}, "values": {"band_gap_eV": 0.0, "sizes_of_the_largest_moments_within_atomic_spheres_μB": {"Ni": 0.83, "Se": 0.11}}, "ground_state": {"method": "r²SCAN", "program": "dft", "energy_above_hull_meV_per_atom": 61, "band_gap_eV": 0.0, "band_gap_with_spin_orbit_eV": 0.0, "magnetic_order": "antiferromagnetic"}, "run_times": {"this_property": ["HSE06 single point with band energies, 2 runs (20 atoms, 48 k-points, bands at 11 k-points, spin-polarised): 92 to 99 s each on 32 vCPUs (AMD EPYC).", "PBEsol+U single point, 2 runs (20 atoms, 8 k-points, spin-polarised): 8 to 11 s each on 4 vCPUs (Intel Xeon 6975P-C).", "PBEsol+U search for the lowest filling of the orbitals (20 atoms, 8 k-points, spin-polarised, light settings): 2.1 min on 4 vCPUs (Intel Xeon 6975P-C).", "Together these used 1.9 vCPU-hours."]}}